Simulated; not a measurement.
{"formula": "GdIr2", "space_group": "Fd-3m", "property": "relaxed structure and ground state", "method": {"name": "optB86b-vdW", "program": "VASP 6.6.1", "in_general": "The crystal is relaxed with density functional theory in VASP, a plane-wave PAW code, using optB86b-vdW, a nonlocal van der Waals functional, with spin. DFT starts from a learned potential's guess (PET-MAD or PET-OMat) where that lies near the starting structure, and from the starting structure too where the guess goes far. A few collinear magnetic orders are tried wherever a moment survives, and the relaxation keeps the starting symmetry unless such an order lowers it. All this is at 0 K, for perfectly ordered crystals, without zero-point energy, spin–orbit coupling or a Hubbard U. VASP gives the energies, forces and stresses, and our own optimiser moves the atoms and the cell, with the stress corrected for the finite cutoff."}, "caution": "Some of these results are doubtful; see the notes after them.", "values": {"volume_Å3_per_atom": 18.02, "density_g_per_cm3": 16.64, "formation_energy_eV_per_atom": -0.799, "band_gap_eV": 0.0, "magnetic_order": "ferromagnetic", "net_spin_moment_μB_per_formula_unit": 7.02, "largest_atomic_spin_moment_μB": 6.97}, "structure": {"origin_choice": 2, "cell": {"a": 7.562}, "sites": [["Gd", "8a", 0.125, 0.125, 0.125], ["Ir", "16d", 0.5, 0.5, 0.5]], "relaxed_in": "optB86b-vdW", "starting_structure": "a measured one from the Crystallography Open Database", "before_relaxation": {"space_group": "Fd-3m", "origin_choice": 2, "cell": {"a": 7.55}, "sites": [["Gd", "8a", 0.125, 0.125, 0.125], ["Ir", "16d", 0.5, 0.5, 0.5]]}}, "measured": ["Measured at an unlisted temperature: a = 7.550 Å (Compton and Matthias, Acta Crystallographica 12, 651, 1959; COD 2310173). The relaxed volume is 0.5% larger."], "notes_on_the_results": {"notes": ["Relaxed GdIr₂: space group Fd-3m, 6 atoms in the primitive cell, 18.02 Å³ per atom, 16.64 g/cm³", "Neighbours: Gd has 12 Ir at 3.14 Å and 4 Gd at 3.27 Å. Ir has 6 Ir at 2.67 Å and 6 Gd at 3.14 Å [icosahedron].", "Formation energy: −0.799 eV per atom, from hcp Gd (space group P6_3/mmc, antiferromagnetic in optB86b-vdW, unlike the real metal) and fcc Ir (space group Fm-3m).", "Magnetism: undecided, since the lowest states are too close to rank with confidence. One has opposed spins and no net moment, and the results here are for another, which is ferromagnetic, with a net moment of 7.02 μB per formula unit (μ₀M = 1.514 T). The moments within atomic spheres, whose radii are about 0.4 of each atom's shortest bond and so grow with it, are Gd 6.97, Ir −0.03 μB.", "This is the lowest state found from five collinear starts. On the structure relaxed from parallel spins, rougher runs with fewer k-points give the states these energies in meV per Gd, by the share of Gd–Gd pairs that are opposed: parallel, 0; 3/4 at 3.27 Å, +5.0; half at 3.27 Å, +5.8; 1/4 at 3.27 Å, +6.7; all at 3.27 Å, +8.3. With the full k-points, and relaxed only where that promised a gain, the best other state lies 5.2 meV per Gd higher.", "Band gap (optB86b-vdW): none, so it is a metal. The density of states at the Fermi level, averaged over about 0.1 eV, is 0.47 per eV per atom. Its spin polarisation is 4%, in favour of the majority spin."]}, "run_times": {"this_calculation": ["VASP, optB86b-vdW single point, 9 runs (spin-polarised): from 38 s (6 atoms, 4×4×4 k-mesh, light settings) to 11 min (12 atoms, 256 k-points) on 16 vCPUs, summing to 29 min.", "The learned potential PET-OMat, finite-difference Hessian to precondition DFT's relaxation (6 atoms): 9 s on 4 vCPUs (AMD EPYC).", "VASP, optB86b-vdW relaxation (6 atoms, 6×6×6 k-mesh, spin-polarised, 3 steps): 3.7 min on 16 vCPUs (AMD EPYC).", "VASP, optB86b-vdW single point with band energies (6 atoms, 8×8×8 k-mesh, bands at 45 k-points, spin-polarised): 2.9 min on 16 vCPUs (AMD EPYC).", "Together these used 9.5 vCPU-hours."]}}